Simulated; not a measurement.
{"formula": "Sr2Pt4AuSb3", "space_group": "P-4m2", "property": "optical response and colour of a metal", "method": {"name": "r²SCAN", "program": "dft", "known_error": "In our tests on 21 metals, its reflectance near 633 nm missed the measured one by 4 percentage points in the median, but by 19 to 28 in copper, TiN and AuAl₂, and in an earlier test by 38 in VN."}, "notes": ["The spectrum is that of independent particles, without local fields or spin–orbit coupling. The free electrons' damping isn't calculated, but taken as 0.1 eV. The transitions between bands are smeared by 0.1 eV, and their lifetimes, which would smooth peaks and dips, are left out.", "A reflectance is a flat surface's at normal incidence, and the colour is that of its mirror reflection in daylight. They and ε are means over polarisations. The film is free-standing and has that mean ε, and the sunlight is AM1.5G. The sphere is far smaller than the wavelength, and a value for a range is a mean over photon energy. The dip is the lowest clear local minimum from 390 to 750 nm, and its place is only rough.", "The lowest plasmon is taken as the first energy at which ε₁ rises through zero with an ε₂ under 2, or under 5 if that zero is sharp. The strongest peak of energy loss can lie far higher. Over 8 eV ε₁ often grazes zero, so the plasmon can be many eV wide, and another zero could have counted. Its energy hasn't been tested against measurement."], "structure": {"cell": {"a": 4.68, "c": 10.419}, "sites": [["Sr", "2g", 0, 0.5, 0.2539], ["Pt", "1a", 0, 0, 0], ["Pt", "1b", 0.5, 0.5, 0], ["Pt", "2g", 0, 0.5, 0.6269], ["Au", "1c", 0.5, 0.5, 0.5], ["Sb", "1d", 0, 0, 0.5], ["Sb", "2g", 0, 0.5, 0.8743]], "relaxed_in": "r²SCAN", "starting_structure": "a calculated one from the Alexandria database"}, "values": {"unscreened_plasma_energy_of_free_electrons_eV": 4.4, "least_unscreened_plasma_energy_over_polarisations_eV": 3.37, "polarisation_of_plasmon_and_onset": "across c", "lowest_plasmon_eV": 13.05, "interband_onset_eV": null, "reflectance_percent": {"450 nm": 48, "550 nm": 53, "633 nm": 49, "650 nm": 48}, "permittivity_at_633_nm": {"ε1": 2.7, "ε2": 16}, "dip_in_reflectance": {"wavelength_nm": 720, "reflectance_percent": 48}, "interband_ε2": {"0.5 eV": 26, "0.75 eV": 23, "1 eV": 18, "1.25 eV": 18, "1.5 eV": 16, "2 eV": 16, "3 eV": 8.2, "5 eV": 6.4}, "colour_CIELAB": {"L*": 78, "a*": -4, "b*": 4, "C*": 6}, "sunlight_absorbed_by_an_opaque_piece_percent": 46, "daylight_through_a_10_nm_film_percent": 28, "width_of_hyperbolic_range_eV": 0.0, "absorption_of_a_small_sphere_in_water_um2_per_um3": {"400 to 700 nm": 22, "700 to 1350 nm": 8.0}, "mean_interband_ε2_from_800_to_2500_nm": 20}, "ground_state": {"method": "r²SCAN", "program": "dft", "energy_above_hull_meV_per_atom": 1, "magnetic_order": "none"}, "notes_on_the_results": {"notes": ["The free electrons' plasma energy is 4.40 eV (4.8 across c and 3.4 along c). The plasmon is given for light polarised across c, where the crystal conducts best. That polarisation's ε₁ first rises through zero at 1.41 eV, but with an ε₂ of 15 that is too damped to count as a plasmon. The lowest zero that is sharp, or has little loss, is the plasmon at 13.05 eV.", "For light polarised across c, the ε₂ of the transitions between bands is already over 1 at 0.3 eV, the lowest energy that is looked at, so no onset is given. A clear window, in which it stays under 1 just above the plasmon, is looked for only where the plasmon lies under 5 eV.", "At 633 nm, by axis, ε is 6.0 + 16i across c and −4.0 + 16i along c. Depending on the polarisation, it reflects 45% across c and 56% along c, a contrast of 11 points.", "The absorption of a small sphere of it in water has no strong, clear peak between 0.5 and 5 eV, but rises to 50 μm² per μm³ by 5 eV. The sphere's plasmon needs ε₁ near −3.5 and a small ε₂.", "From 1.42 eV to 2.41 eV, ε₁ is negative for one polarisation and positive for another, and that is the widest of several such stretches. But to count as hyperbolic it has to be larger in size than ε₂ in both, and no such range is 0.05 eV wide. Within that stretch it comes nearest at 2.04 eV, where ε is 5.2 + 17i across c and −5.1 + 17i along c."]}, "run_times": {"this_property": ["r²SCAN single point with independent-particle optics (10 atoms, 294 k-points, 147-point k-mesh for the optics, 176 bands, k·p interpolation between the k-points): 2.1 min on 4 vCPUs (AMD EPYC)."]}}